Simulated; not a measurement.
{"formula": "YTi2Rh3", "space_group": "P4/mmm", "property": "optical response and colour of a metal", "method": {"name": "r²SCAN", "program": "dft", "known_error": "In our tests on 21 metals, its reflectance near 633 nm missed the measured one by 4 percentage points in the median, but by 19 to 28 in copper, TiN and AuAl₂, and in an earlier test by 38 in VN."}, "notes": ["The spectrum is that of independent particles, without local fields or spin–orbit coupling. The free electrons' damping isn't calculated, but taken as 0.1 eV. The transitions between bands are smeared by 0.1 eV, and their lifetimes, which would smooth peaks and dips, are left out.", "A reflectance is a flat surface's at normal incidence, and the colour is that of its mirror reflection in daylight. They and ε are means over polarisations. The film is free-standing and has that mean ε, and the sunlight is AM1.5G. The sphere is far smaller than the wavelength, and a value for a range is a mean over photon energy. The dip is the lowest clear local minimum from 390 to 750 nm, and its place is only rough.", "The lowest plasmon is taken as the first energy at which ε₁ rises through zero with an ε₂ under 2, or under 5 if that zero is sharp. The strongest peak of energy loss can lie far higher. Over 8 eV ε₁ often grazes zero, so the plasmon can be many eV wide, and another zero could have counted. Its energy hasn't been tested against measurement."], "values": {"unscreened_plasma_energy_of_free_electrons_eV": 3.13, "least_unscreened_plasma_energy_over_polarisations_eV": 1.81, "polarisation_of_plasmon_and_onset": "across c", "lowest_plasmon_eV": 10.83, "interband_onset_eV": null, "reflectance_percent": {"450 nm": 46, "550 nm": 48, "633 nm": 50, "650 nm": 50}, "permittivity_at_633_nm": {"ε1": 3.6, "ε2": 20}, "dip_in_reflectance": {"wavelength_nm": 440, "reflectance_percent": 46}, "interband_ε2": {"0.5 eV": 56, "0.75 eV": 49, "1 eV": 41, "1.25 eV": 31, "1.5 eV": 28, "2 eV": 20, "3 eV": 18, "5 eV": 11}, "colour_CIELAB": {"L*": 75, "a*": 1, "b*": 2, "C*": 2}, "sunlight_absorbed_by_an_opaque_piece_percent": 44, "daylight_through_a_10_nm_film_percent": 25, "width_of_hyperbolic_range_eV": 0.0, "absorption_of_a_small_sphere_in_water_um2_per_um3": {"400 to 700 nm": 12, "700 to 1350 nm": 4.7}, "mean_interband_ε2_from_800_to_2500_nm": 40}, "structure": {"cell": {"a": 3.089, "c": 10.359}, "sites": [["Y", "1a", 0, 0, 0], ["Ti", "2g", 0, 0, 0.3438], ["Rh", "1d", 0.5, 0.5, 0.5], ["Rh", "2h", 0.5, 0.5, 0.2114]], "relaxed_in": "r²SCAN", "starting_structure": "a calculated one from the Alexandria database"}, "ground_state": {"method": "r²SCAN", "program": "dft", "energy_above_hull_meV_per_atom": 11, "magnetic_order": "none"}, "notes_on_the_results": {"notes": ["The free electrons' plasma energy is 3.13 eV (3.6 across c and 1.8 along c). The plasmon is given for light polarised across c, where the crystal conducts best. That polarisation's ε₁ first rises through zero at 1.77 eV, but with an ε₂ of 17 that is too damped to count as a plasmon. The lowest zero that is sharp, or has little loss, is the plasmon at 10.83 eV.", "Up to 8 eV, the mean ε₂ of the transitions between bands has a local peak of 22 at 3.8 eV. For light polarised across c, the ε₂ of the transitions between bands is already over 1 at 0.3 eV, the lowest energy that is looked at, so no onset is given. A clear window, in which it stays under 1 just above the plasmon, is looked for only where the plasmon lies under 5 eV.", "At 633 nm, depending on the polarisation, it reflects 48% across c and 55% along c, a contrast of 7 points.", "The absorption of a small sphere of it in water has no strong, clear peak between 0.5 and 5 eV, but rises to 46 μm² per μm³ by 5 eV. The sphere's plasmon needs ε₁ near −3.5 and a small ε₂.", "From 0.3 eV, the lowest energy that is looked at, to 1.77 eV, ε₁ is negative for one polarisation and positive for another, and that is the widest of several such stretches. But to count as hyperbolic it has to be larger in size than ε₂ in both, and no such range is 0.05 eV wide. Within that stretch it comes nearest at 0.40 eV, where ε is −41 + 94i across c and 19 + 44i along c."]}, "run_times": {"this_property": ["r²SCAN single point with independent-particle optics (6 atoms, 588 k-points, 147-point k-mesh for the optics, 106 bands, k·p interpolation between the k-points): 53 s on 4 vCPUs (AMD EPYC)."]}}